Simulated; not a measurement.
{"formula": "V12Sn3Si", "space_group": "Pmmm", "property": "magnetic ground state among collinear orders", "method": {"name": "r²SCAN", "program": "dft", "known_error": "On metals of V to Ni other than oxides and halides in our tests, it told rightly whether a magnet has a net moment or is an antiferromagnet in 82 of 96, made strong magnets' net moments 14% too large on average, and gave moments to 13 of 22 that have no magnetic order. Its competing phases and elements may have used any of our builds. Put on one zero, their energies agreed within 0.13 meV per atom in nine of ten, but about one magnetic run in fifty ended in another state."}, "notes": ["The moments are spins alone, and a site's is that within a sphere whose radius is about 0.4 of its atom's shortest bond.", "A label such as V1 counts that element's sites, in the structure's order.", "The values with spin–orbit coupling rest on a further run, with no atom moved and the spins started along c. All the others leave it out.", "Plain r²SCAN's moments in the antiferromagnetic metals that we tested were about right where the measured ones are large, but 1 to 2 μB too high where those are about 2 μB or less. Plain r²SCAN also gives moments, small or large, to many metals that have no magnetic order."], "caution": "Some of these results are doubtful; see the notes after them.", "values": {"magnetic_order": "antiferromagnetic", "kind_of_order_is_decided_in_this_method": true, "net_moment_μB_per_formula_unit": 0.0, "site_moments_μB": {"V1": [1.23, -1.23], "V3": [1.17, -1.17], "V4": [0.4, -0.4], "V5": [0.33, -0.33]}, "with_spin_orbit": {"sizes_of_spin_moments_μB": {"V": {"from": 0.01, "to": 1.23}}}, "without_it_on_the_same_k_points": {"sizes_of_spin_moments_μB": {"V": {"from": 0.01, "to": 1.23}}}, "list_of_orders": [{"order": "the ground state's order (spins opposed in all of the V4–V4 pairs at 2.26 Å, none of the V5–V5 pairs at 2.33 Å, all of the V1–V1 pairs at 2.39 Å and all of the V3–V3 pairs at 2.45 Å)", "energy_meV_per_magnetic_atom": -23}, {"order": "spins opposed in none of the V5–V5 pairs at 2.33 Å, all of the V1–V1 pairs at 2.39 Å and all of the V3–V3 pairs at 2.45 Å (0.2 to 1.1 μB on only 2/3 of the V)", "energy_meV_per_magnetic_atom": -14.3}, {"order": "spins opposed in all of the V2–V2 pairs at 2.26 Å, all of the V4–V4 pairs at 2.26 Å, all of the V5–V5 pairs at 2.33 Å, all of the V1–V1 pairs at 2.39 Å and all of the V3–V3 pairs at 2.45 Å", "energy_meV_per_magnetic_atom": -8.9}, {"order": "parallel spins (0.2 μB on only 2/3 of the V)", "energy_meV_per_magnetic_atom": 0}]}, "structure": {"cell": {"a": 4.893, "b": 4.91, "c": 9.78}, "sites": [["V", "2i", 0.2497, 0, 0], ["V", "2j", 0.2693, 0, 0.5], ["V", "2r", 0, 0.5, 0.128], ["V", "2r", 0, 0.5, 0.3826], ["V", "4v", 0.5, 0.2578, 0.2659], ["Sn", "1f", 0.5, 0.5, 0], ["Sn", "2q", 0, 0, 0.2529], ["Si", "1h", 0.5, 0.5, 0.5]], "relaxed_in": "r²SCAN", "starting_structure": "a calculated one, made by putting other elements into a structure from the Materials Project or the Crystallography Open Database and relaxing it with the learned potential PET-OMat"}, "ground_state": {"method": "r²SCAN", "program": "dft", "energy_above_hull_meV_per_atom": 34}, "notes_on_the_results": {"notes": ["By their coarse meshes of k-points, the list's energies can be several meV off.", "Spins are opposed in all of the V1–V1 pairs at 2.45 Å and in all of the V3–V3 pairs at 2.50 Å.", "This is the lowest state found from 53 collinear starts. The list's distances and energies, per magnetic atom, are from rougher runs with fewer k-points, on the structure relaxed from parallel spins. With the two compared states relaxed and with the full k-points, this state lies 36 meV per magnetic atom below parallel spins. The list leaves out further states, from −7.3 up. The atoms that count as magnetic here are 1/3 of the V."]}}